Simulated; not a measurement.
{"formula": "CuMg4Al9Si9O36", "space_group": "P2", "property": "elastic stiffness", "method": {"name": "r²SCAN, from the stresses under strains of about 1% with the atoms relaxed, at 0 K", "program": "dft", "known_error": "In our tests of r²SCAN on semiconductors and insulators without moments, the bulk modulus was typically 6% from the measured one (167 crystals), and the shear modulus 4%, mostly too high (57)."}, "notes": ["The constants are the independent ones, in Voigt's notation, with x along a and y in the plane of a and b.", "The first three moduli are a polycrystal's, as Hill's means of Reuss's and Voigt's bounds, and they give the sound speeds and the Debye temperature. The hydrostatic bulk modulus is a single crystal's, in the limit of zero pressure. The minimum conductivity is Cahill's estimate of what vibrations alone would carry in the same solid fully disordered, at high temperature, and isn't the crystal's.", "An elastically stable crystal can still have unstable vibrations.", "The remaining notes are on the crystal's structure and ground state.", "r²SCAN binds monovalent Cu in oxides too weakly against divalent Cu and the metal, by about 0.1 eV for each Cu atom in our test against measurement. So it makes Cu₂O unstable against CuO and Cu, though the real one is stable.", "r²SCAN puts Cu's and Ag's filled d levels too high, so such a compound's gap is typically 0.8 to 1.5 eV too narrow, and can close."], "values": {"bulk_modulus_GPa": 128, "shear_modulus_GPa": 53.8, "young_modulus_GPa": 142, "poisson_ratio": 0.32, "elastically_stable": true, "elastic_constants_GPa": {"C11": 207, "C12": 93.4, "C13": 88.4, "C22": 189, "C23": 89.2, "C33": 216, "C44": 43.4, "C55": 62.9, "C66": 51.7, "C15": 1.0, "C25": -0.3, "C35": -7.5, "C46": -0.5}, "density_g_per_cm3": 2.63, "hydrostatic_bulk_modulus_GPa": 128, "bulk_modulus_bounds_GPa": [128, 128], "shear_modulus_bounds_GPa": [53.2, 54.4], "universal_anisotropy_index": 0.11, "bulk_over_shear_modulus": 2.38, "young_moduli_along_x_y_z_GPa": [150, 134, 161], "linear_compressibilities_along_x_y_z_per_TPa": [2.48, 2.92, 2.42], "longitudinal_sound_speed_km_per_s": 8.71, "transverse_sound_speed_km_per_s": 4.52, "mean_sound_speed_km_per_s": 5.06, "debye_temperature_K": 638, "minimum_lattice_thermal_conductivity_W_per_m_K": 1.8}, "structure": {"cell": {"a": 9.725, "b": 9.417, "c": 9.75, "beta": 119.55}, "sites": [["Cu", "1a", 0, -0.0159, 0], ["Mg", "2e", 0.3398, 0.7351, 0.6769], ["Mg", "2e", 0.3415, 0.2375, 0.6793], ["Al", "1b", 0, 0.2357, 0.5], ["Al", "1b", 0, 0.7375, 0.5], ["Al", "1c", 0.5, 0.2387, 0], ["Al", "1d", 0.5, 0.2413, 0.5], ["Al", "1d", 0.5, 0.7332, 0.5], ["Al", "2e", 0.2576, 0.4868, 0.8923], ["Al", "2e", 0.3541, 0.9868, 0.1014], ["Si", "1c", 0.5, 0.7355, 0], ["Si", "2e", 0.0959, 0.9864, 0.7279], ["Si", "2e", 0.1158, 0.4883, 0.3866], ["Si", "2e", 0.2743, 0.9856, 0.392], ["Si", "2e", 0.3728, 0.4872, 0.2681], ["O", "2e", 0.0598, 0.4968, 0.7551], ["O", "2e", 0.0931, 0.9838, 0.3504], ["O", "2e", 0.1371, 0.1272, 0.6579], ["O", "2e", 0.1389, 0.8449, 0.6594], ["O", "2e", 0.1425, 0.3437, 0.4909], ["O", "2e", 0.147, 0.629, 0.4988], ["O", "2e", 0.1678, 0.9865, 0.9191], ["O", "2e", 0.2466, 0.4893, 0.3311], ["O", "2e", 0.2824, 0.9781, 0.2326], ["O", "2e", 0.2915, 0.4879, 0.0831], ["O", "2e", 0.3469, 0.3421, 0.8592], ["O", "2e", 0.3532, 0.1288, 0.4934], ["O", "2e", 0.354, 0.6404, 0.8721], ["O", "2e", 0.3576, 0.8469, 0.502], ["O", "2e", 0.4673, 0.834, 0.1182], ["O", "2e", 0.4765, 0.1297, 0.1331], ["O", "2e", 0.4838, 0.3471, 0.3462], ["O", "2e", 0.4842, 0.6281, 0.3453]], "relaxed_in": "r²SCAN", "starting_structure": "a calculated one from the Materials Project"}, "ground_state": {"method": "r²SCAN", "program": "dft", "energy_above_hull_meV_per_atom": 36, "magnetic_order": "none"}, "run_times": {"this_property": ["r²SCAN relaxation in a fixed cell for the elastic constants, 9 runs (59 atoms, 3×3×3 k-mesh): from 38 s (2 steps) to 3.0 min (7 steps) on 16 vCPUs (Intel Xeon), summing to 16 min."]}}